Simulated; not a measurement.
{"formula": "CeMnPuO6", "space_group": "P4_2nm", "property": "Bader charges", "method": {"name": "r²SCAN+U (U = 1 eV on Ce, 1.7 eV on Mn and 1 eV on Pu), with Bader's analysis of the density", "program": "our DFT code", "known_error": "In our tests on over 100 crystals, our DFT code's and VASP's mean charges of an element differed by 0.01 e in the median, and by about 0.3 e at most, in perchlorates, where our DFT code's match a calculation with all the electrons."}, "notes": ["Sites are numbered by element in the order of the structure's list, and are given only where an element's atoms differ by 0.05 e or more.", "A Bader charge is not an oxidation state: in a salt it's usually smaller, and in an alloy it also counts how the atoms share the space.", "Our own script averages the atoms' charges, and gives any maximum of the density on a bond between two like atoms of a non-metal or metalloid to those atoms.", "The values leave out spin–orbit coupling.", "The remaining notes are on the crystal's structure and ground state.", "In our tests on oxides, the gap in r²SCAN with a U missed measured ones by 0.5 eV on average, and was about as often too wide as too narrow.", "r²SCAN+U can choose the wrong magnetic order, or give one to a crystal that really has none."], "caution": "The crystal's structure or ground state is in some doubt; see the notes after the results.", "values": {"mean_charges_e": {"Ce": 2.41, "Mn": 1.88, "Pu": 2.6, "O": -1.15}, "charges_of_unlike_sites_e": {"O1": -1.16, "O2": -1.11, "O3": -1.18}, "mean_basin_volumes_Å3": {"Ce": 16.0, "Mn": 8.3, "Pu": 15.3, "O": 14.3}}, "structure": {"cell": {"a": 5.055, "c": 9.795}, "sites": [["Ce", "2a", 0, 0, 0], ["Mn", "2a", 0, 0, 0.3275], ["Pu", "2a", 0, 0, 0.6575], ["O", "4c", 0.1771, 0.1771, 0.4809], ["O", "4c", 0.1881, 0.1881, 0.8159], ["O", "4c", 0.1848, 0.1848, 0.1781]], "relaxed_in": "r²SCAN+U (U = 1 eV on Ce, 1.7 eV on Mn and 1 eV on Pu)", "starting_structure": "a calculated one from the Alexandria database"}, "ground_state": {"method": "r²SCAN+U", "program": "our DFT code", "energy_above_hull_meV_per_atom": 224, "magnetic_order": "ferromagnetic"}, "notes_on_the_results": {"notes": ["The remaining notes are on the crystal's structure and ground state.", "The ground state's moments on plutonium are the spins alone, without the orbital moments that spin–orbit coupling brings. The real moments on plutonium, and their order, may be quite different, or they may vanish.", "The gap depends on the magnetic order: on the k-points of the final runs in r²SCAN+U, an order with opposed spins at +7.7 meV per Mn or Pu atom has a gap about 0.4 eV wider than the given order's.", "An order of the f orbitals strains the crystal by up to 0.4% and shifts atoms by up to 0.02 Å, which is averaged out in the structure that is given."]}, "run_times": {"this_property": ["Our DFT code, r²SCAN+U single point with Bader charges (18 atoms, 192 k-points, spin-polarised): 2.7 min on 16 vCPUs (AMD EPYC)."]}}